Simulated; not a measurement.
{"formula": "CaAg2ZnGa", "space_group": "Imm2", "property": "plasma frequency and Fermi velocity", "method": {"name": "r²SCAN", "program": "The DFT code and BoltzTraP2 26.3.1", "known_error": "In our tests on 28 metals, its plasma frequencies missed the measured ones by 13% in the median and were mostly too high, most of all in the magnets Fe and FeSn, at 1.7 and 2.6 times the measured."}, "notes": ["BoltzTraP2 interpolated the bands from 331 irreducible k-points. The sums over the Fermi surface are at 300 K, without spin–orbit coupling. The plasma frequency is Drude's, unscreened. All electrons are taken to have one mean free path λ, which isn't calculated. Correlations that make electrons heavier are left out."], "values": {"plasma_frequency_eV": 6.03, "rms_fermi_velocity_1e5_m_per_s": 8.69, "resistivity_times_mean_free_path_1e-16_ohm_m2": 12.3, "lowest_plasma_frequency_eV": 5.53, "highest_plasma_frequency_eV": 6.34, "resistivity_times_mean_free_path_along_best_axis_1e-16_ohm_m2": 11.2, "resistivity_times_mean_free_path_along_worst_axis_1e-16_ohm_m2": 14.5}, "structure": {"cell": {"a": 4.018, "b": 4.39, "c": 11.561}, "sites": [["Ca", "2a", 0, 0, 0], ["Ag", "2a", 0, 0, 0.3922], ["Ag", "2b", 0, 0.5, 0.7292], ["Zn", "2a", 0, 0, 0.6116], ["Ga", "2b", 0, 0.5, 0.254]], "relaxed_in": "r²SCAN", "starting_structure": "a calculated one from the Alexandria database"}, "ground_state": {"method": "r²SCAN", "program": "dft", "energy_above_hull_meV_per_atom": 97, "magnetic_order": "none"}, "notes_on_the_results": {"notes": ["The plasma frequency is 6.34 eV along a, 6.19 along b and 5.53 along c, with a root mean square of 6.03. On their own k-mesh, these sums have 0.38 states per eV and atom at the Fermi level.", "The resistivity times λ is 11.2 × 10⁻¹⁶ Ω m² along a, 11.8 along b and 14.5 along c, with a harmonic mean of 12.3."]}, "run_times": {"this_property": ["r²SCAN single point with band energies, 3 runs (5 atoms, 480 k-points): from 33 s (bands at 130 k-points) to 54 s (bands at 320 k-points) on 4 vCPUs (Intel Xeon), summing to 2.4 min.", "BoltzTraP2, band interpolation and Boltzmann transport, 2 runs (5 atoms, 5 bands): 6 s (331 irreducible k-points) and 9 s (130 irreducible k-points) on 4 vCPUs (AMD EPYC).", "Together these used 10 vCPU-minutes."]}}